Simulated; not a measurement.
{"title": "Dissociative adsorption, on bare rutile TiO₂(110): NH₃ dissociates at a bond to H", "sort": "dissociative adsorption", "process": "Steps of this sort occur in chemical vapour and atomic layer deposition. These molecules and this surface are one of many combinations that were calculated for comparison, and need not be a working process.", "equation": "NH₃ → NH₂* + H*", "notation": "A star marks what is bound to the surface.", "surface": "bare rutile TiO₂(110)", "molecules": ["NH₃, ammonia"], "series": [{"series": "on several surfaces: NH₃ dissociates at a bond to H", "what_changes": "the surface", "here": "bare rutile TiO₂(110)"}, {"series": "on bare rutile TiO₂(110): HY dissociates at a bond to H", "what_changes": "the molecule HY", "here": "NH₃"}], "method": {"slab": "The slab was cut from the bulk crystal, with 3 trilayers, of which the lowest is held. Its back has split water, which stands in for the crystal below. The cell has r²SCAN+rVV10's own lattice constants. Binding on this face swings with the number of layers. On the bare slab, split water is bound about 0.1 eV (8%) more strongly than the mean for six and seven layers, and NH₃ within 2% of it. The slab's highest filled level lies in its lower half, about 0.3 eV inside the upper half's gap. For this record DFT relaxed all but the 54 held atoms of the slab's 126 (Ti₃₆H₁₂O₇₈), in a periodic cell of 10.97 by 10.97 Å at 72° (1.15 nm²) that is 25 Å high.", "dft": "Plane-wave PAW DFT in our DFT code, with a cutoff of 540 eV (around which the plane waves fade out), a 2×2 mesh of k-points shifted from Γ by 0.5 and 0.5 of a step, Gaussian smearing of 0.01 eV and a dipole correction. Each gas is one molecule in a box, at the same cutoff. Structures were converged on r²SCAN+rVV10's own forces, to 0.03 eV/Å unless a doubt says otherwise, by our optimiser, in which a learned potential only chooses the next point. Each energy is then a single point with a search for lower electronic states, magnetic ones included. The values in HSE06-D3(BJ), rev-vdW-DF2, RPBE and ωB97M-V are such single points on r²SCAN+rVV10's structures, and not those methods' own minima or saddles. RPBE has no dispersion term, so can put a state that dispersion binds, as it does a large adsorbed molecule, far too high.", "search": "Paths were searched with the potential PET-MAD (PET-MAD-S 1.6, learned from r²SCAN without spin), with D3(BJ) added. From 2 choices of reacting atoms it relaxed 189 poses with the bonds half made, tried to climb from 2 of them to saddles, and drove the bonds from 20 other starts, and found 22 paths, repeats included. The choices were of these sorts: with the molecule's H brought to an O atom bonded to two Ti, and its N to a Ti atom bonded to five O; with the molecule's H brought to an O atom bonded to three Ti, and its N to a Ti atom bonded to five O, across the bond between those. A second learned potential made 118 further searches for saddles and relaxed 200 poses of the adsorbed gas. 2 of the lowest paths were then tried in DFT. The record gives one that runs downhill from the gas if there is one, and otherwise the lowest, preferring those without side reactions. Each saddle has a negative curvature in DFT, and was followed down on both sides. A lower path, or another reaction altogether, may exist. Any barrier between the gas and the path's start wasn't searched for in DFT.", "zero_point_terms": "They are harmonic, from the vibrations of 13 atoms at and around the reacting bonds, with all the others held. Each is for r²SCAN+rVV10's own states, and needn't suit a method whose value is between others.", "warnings": "The optimiser's points go through the program's interface for dynamics, which can warn of a trajectory's energy whenever the search jumps to an unrelated structure. A real change of electronic state at a given structure shows against its single point, and is then listed as a doubt."}, "known_errors": ["This sort of step missed our check against measurements. Against 2 measured activation energies of water's and methanol's sticking on Si(001), with zero-point terms added, r²SCAN+rVV10 was off by 0.45 eV on average (123% of their mean size), and too low in each. On the same structures the error was 0.27 eV (74%) in HSE06-D3(BJ), 0.33 eV (92%) in rev-vdW-DF2, 0.15 eV (40%) in RPBE. An apparent activation energy of sticking is only a rough measure of the saddle's energy from the gas. No precursor was checked.", "In 97 random steps of this kind, searched with one potential, a second search with twice the tries found a path more than 0.1 eV lower, or one with no barrier, in 16, where barriers averaged 0.9 eV. Three slower ones hadn't ended, and neither search can find a mechanism that wasn't among its routes.", "On our structures, mostly of non-metals, VASP's single points repeated 133 of r²SCAN+rVV10's barriers to 0.008 eV on average (1% of their mean size), and 159 reaction energies to 0.012 eV (1%). A finer k-mesh moved such values by under 0.01 eV on average (under 1%), and by 0.17 eV at most.", "Energies are electronic ones, extrapolated to no smearing, with no zero-point, thermal or entropy terms and no spin–orbit coupling. They hold for this slab and coverage, and the slab's size wasn't varied for this case."], "reacting_bonds": {"site_and_mechanism": "with the molecule's H brought to an O atom bonded to two Ti, and its N to a Ti atom bonded to five O", "bonds_to_form": ["H128–O121", "N127–Ti100"], "bonds_to_break": ["H128–N127"]}, "outcome": "One saddle was found on the path.", "values": [{"quantity": "barrier", "definition": "The energy of the saddle less that of the path's start.", "eV": {"r²SCAN+rVV10": 0.77, "HSE06-D3(BJ)": 0.76, "rev-vdW-DF2": 0.77, "RPBE": 0.85, "ωB97M-V": 0.83}, "agreement": "The slab's 4 methods with dispersion span 0.07 eV, or 9% of r²SCAN+rVV10's value.", "zero_point_term_to_add_eV": {"r²SCAN+rVV10": -0.13}}, {"quantity": "saddle's energy from the gas", "definition": "The energy of the saddle less that of the reactants apart. It's negative where the saddle lies below the gas's level.", "eV": {"r²SCAN+rVV10": -0.64, "HSE06-D3(BJ)": -0.66, "rev-vdW-DF2": -0.51, "RPBE": 0.15, "ωB97M-V": -0.59}, "agreement": "The slab's 4 methods with dispersion agree on the sign, and span 0.15 eV, or 23% of r²SCAN+rVV10's value. RPBE, without dispersion, has the opposite sign to r²SCAN+rVV10.", "zero_point_term_to_add_eV": {"r²SCAN+rVV10": -0.01}}, {"quantity": "reverse barrier", "definition": "The energy of the saddle less that of the path's end.", "eV": {"r²SCAN+rVV10": 0.03, "HSE06-D3(BJ)": 0.07, "rev-vdW-DF2": 0.02, "RPBE": 0.09, "ωB97M-V": 0.16}, "agreement": "The slab's 4 methods with dispersion span 0.14 eV.", "zero_point_term_to_add_eV": {"r²SCAN+rVV10": -0.05}}, {"quantity": "adsorption energy", "definition": "The energy of the path's start less that of the reactants apart. It's negative where the gas binds, before it reacts. Only places near the reacting sites were searched.", "eV": {"r²SCAN+rVV10": -1.42, "HSE06-D3(BJ)": -1.42, "rev-vdW-DF2": -1.28, "RPBE": -0.69, "ωB97M-V": -1.42}, "agreement": "The slab's 4 methods with dispersion agree on the sign, and span 0.14 eV, or 10% of r²SCAN+rVV10's value. RPBE, without dispersion, has the same sign as r²SCAN+rVV10.", "zero_point_term_to_add_eV": {"r²SCAN+rVV10": 0.12}}, {"quantity": "reaction energy", "definition": "The energy of the path's end less that of the reactants apart. It's negative where the step releases energy. The product is the minimum in which this path ends, and may not be the lowest.", "eV": {"r²SCAN+rVV10": -0.68, "HSE06-D3(BJ)": -0.72, "rev-vdW-DF2": -0.54, "RPBE": 0.06, "ωB97M-V": -0.75}, "agreement": "The slab's 4 methods with dispersion agree on the sign, and span 0.21 eV, or 31% of r²SCAN+rVV10's value. RPBE, without dispersion, has the opposite sign to r²SCAN+rVV10.", "zero_point_term_to_add_eV": {"r²SCAN+rVV10": 0.03}}], "rate_constants": {"about": "log₁₀ of rates in s⁻¹ over one saddle at one site, by harmonic transition-state theory. Each takes its method's energies, and r²SCAN+rVV10's quantum vibrations of the atoms that the zero-point terms cover, with those under 50 cm⁻¹ raised to that. The spread is that of the methods with dispersion. It isn't the whole error, since tunnelling, other paths, anharmonic motion and the other atoms' entropy are left out. None is given where a barrier is too low for the theory, or from a molecule that the method binds by under 3kT. They haven't been checked against measurements, and aren't rates of growth or etching.", "tables": [{"of": "From the path's start over the saddle. The molecule can desorb instead, so this doesn't rank gases by how readily they react.", "rates": [{"celsius": 100, "log10_per_second": {"r²SCAN+rVV10": 3.4, "HSE06-D3(BJ)": 3.5, "rev-vdW-DF2": 3.5, "RPBE": 2.5, "ωB97M-V": 2.6}, "spread_in_decades": 0.9}, {"celsius": 200, "log10_per_second": {"r²SCAN+rVV10": 5.2, "HSE06-D3(BJ)": 5.3, "rev-vdW-DF2": 5.3, "RPBE": 4.5, "ωB97M-V": 4.6}, "spread_in_decades": 0.7}, {"celsius": 300, "log10_per_second": {"r²SCAN+rVV10": 6.4, "HSE06-D3(BJ)": 6.5, "rev-vdW-DF2": 6.5, "RPBE": 5.8, "ωB97M-V": 5.9}, "spread_in_decades": 0.6}, {"celsius": 400, "log10_per_second": {"r²SCAN+rVV10": 7.3, "HSE06-D3(BJ)": 7.4, "rev-vdW-DF2": 7.3, "RPBE": 6.8, "ωB97M-V": 6.8}, "spread_in_decades": 0.6}]}, {"of": "Backwards from the path's end over the saddle.", "rates": [{"celsius": 100, "log10_per_second": {"r²SCAN+rVV10": null, "HSE06-D3(BJ)": null, "rev-vdW-DF2": null, "RPBE": 11.6, "ωB97M-V": 10.7}}, {"celsius": 200, "log10_per_second": {"r²SCAN+rVV10": null, "HSE06-D3(BJ)": null, "rev-vdW-DF2": null, "RPBE": 11.7, "ωB97M-V": 11.0}}, {"celsius": 300, "log10_per_second": {"r²SCAN+rVV10": null, "HSE06-D3(BJ)": null, "rev-vdW-DF2": null, "RPBE": 11.8, "ωB97M-V": 11.2}}, {"celsius": 400, "log10_per_second": {"r²SCAN+rVV10": null, "HSE06-D3(BJ)": null, "rev-vdW-DF2": null, "RPBE": 11.8, "ωB97M-V": 11.3}}]}]}, "notes": ["A separate search over sites and conformers found no product of this equation alone that lies more than 0.05 eV below this path's."], "states": {"about": "All of these are r²SCAN+rVV10's, unless a key names another method. An atom's number is its place in the cell, and a bonded neighbour is any atom within about 1.3 times the sum of the covalent radii, which at a saddle can be a mere contact. Energies count from the surface before the step, with any arriving gas far away. An imaginary wavenumber is from DFT's curvature along a direction that the optimiser's model gave, so its size is a lower limit. Stiff vibrations are the harmonic ones above 1300 cm⁻¹, of the atoms around the reacting bonds alone. A slab's gap and edges are those of the whole thin slab at its k-points, surface states and underside included, so they aren't the material's own. Those points omit Γ, so they can overstate even the slab's gap, and serve only to compare states. Where a molecule has no bound empty level, its LUMO is a state of its box. The dipole is the whole cell's, and is positive where its positive end is on top.", "in_order": [{"state": "the surface before the step", "is": "a minimum", "bonded_neighbours_Å": {"Ti100": "O88 1.80, O112 1.94, O115 1.94, O111 1.94, O120 1.94", "O121": "Ti108 1.82, Ti103 1.82"}, "bader_charges_e": {"Ti100": 2.33, "O121": -1.04}, "gap_eV": {"r²SCAN+rVV10": 2.38, "HSE06-D3(BJ)": 3.51}, "band_edges_from_the_vacuum_eV": {"r²SCAN+rVV10": {"highest_filled": -7.6, "lowest_empty": -5.22}, "HSE06-D3(BJ)": {"highest_filled": -8.33, "lowest_empty": -4.82}}, "dipole_e_Å": -0.52}, {"state": "the arriving gas", "is": "a molecule of NH₃", "lengths_Å": {"H128–N127": 1.01}, "stiff_vibrations_per_cm": [1670, 1671, 3475, 3592, 3594], "bonded_neighbours_Å": {"N127": "H130 1.01, H128 1.01, H129 1.01", "H128": "N127 1.01"}, "bader_charges_e": {"N127": -1.05, "H128": 0.35}, "homo_lumo_gap_eV": {"r²SCAN+rVV10": 6.23, "HSE06-D3(BJ)": 6.76}}, {"state": "the path's start", "is": "a minimum", "energy_eV": -1.42, "lengths_Å": {"H128–O121": 2.27, "N127–Ti100": 2.23, "H128–N127": 1.02}, "stiff_vibrations_per_cm": [1644, 1650, 3407, 3537, 3575], "bonded_neighbours_Å": {"Ti100": "O88 1.92, O112 1.94, O111 1.94, O115 1.96, O120 1.96, N127 2.23", "O121": "Ti108 1.84, Ti103 1.84", "N127": "H129 1.01, H130 1.01, H128 1.02, Ti100 2.23", "H128": "N127 1.02"}, "bader_charges_e": {"Ti100": 2.36, "O121": -1.08, "N127": -1.13, "H128": 0.44, "sum over the atoms from the gas": 0.12}, "gap_eV": {"r²SCAN+rVV10": 2.38, "HSE06-D3(BJ)": 3.51}, "dipole_e_Å": -0.03}, {"state": "the saddle", "is": "a saddle", "energy_eV": -0.64, "lengths_Å": {"H128–O121": 1.09, "N127–Ti100": 2.0, "H128–N127": 1.51}, "angles_deg": {"N127–H128–O121": 166, "H128–N127–Ti100": 94}, "imaginary_wavenumber_per_cm": 298, "stiff_vibrations_per_cm": [1346, 1544, 1634, 3485, 3574], "bonded_neighbours_Å": {"Ti100": "O112 1.95, O111 1.95, O115 1.96, O120 1.96, O88 2.14, N127 2.00", "O121": "H128 1.09, Ti108 1.96, Ti103 1.96", "N127": "H129 1.01, H130 1.01, Ti100 2.00", "H128": "O121 1.09"}, "bader_charges_e": {"Ti100": 2.35, "O121": -1.21, "N127": -1.22, "H128": 0.6, "sum over the atoms from the gas": 0.14}, "gap_eV": {"r²SCAN+rVV10": 2.41, "HSE06-D3(BJ)": 3.56}, "dipole_e_Å": -0.21}, {"state": "the path's end", "is": "a minimum", "energy_eV": -0.68, "lengths_Å": {"H128–O121": 0.99, "N127–Ti100": 1.92, "H128–N127": 2.0}, "stiff_vibrations_per_cm": [1530, 3320, 3502, 3593], "bonded_neighbours_Å": {"Ti100": "N127 1.92, O115 1.95, O120 1.96, O111 1.97, O112 1.98, O88 2.27", "O121": "H128 0.99, Ti103 2.01, Ti108 2.01", "N127": "H130 1.01, H129 1.01, Ti100 1.92", "H128": "O121 0.99"}, "bader_charges_e": {"Ti100": 2.33, "O121": -1.24, "N127": -1.22, "H128": 0.61, "sum over the atoms from the gas": 0.17}, "gap_eV": {"r²SCAN+rVV10": 2.39, "HSE06-D3(BJ)": 3.49}, "dipole_e_Å": -0.18, "other_bonds_since_the_reactants": "O88–Ti100 parted"}]}, "structures": {"about": "Positions in Å of the reacting groups and the atoms that hold them, with the vacuum along +z. The slab is periodic in its plane, so two bonded atoms may be printed a cell apart. The minima and saddles are r²SCAN+rVV10's.", "the path's start": "O88 7.16 5.22 12.86; Ti100 7.15 5.23 14.78; Ti103 10.27 3.47 15.00; Ti108 7.88 1.72 15.00; O111 5.23 5.31 14.95; O112 7.65 7.09 14.95; O115 9.11 5.12 14.90; O120 6.67 3.33 14.90; O121 9.03 2.66 16.08; N127 7.27 5.06 17.00; H128 7.87 4.25 17.19; H129 7.69 5.88 17.44; H130 6.37 4.91 17.44", "the saddle": "O88 7.16 5.22 12.85; Ti100 7.20 5.16 14.99; Ti103 10.35 3.50 14.92; Ti108 7.84 1.66 14.92; O111 5.25 5.30 15.00; O112 7.66 7.06 15.00; O115 9.15 5.11 14.82; O120 6.66 3.28 14.82; O121 8.97 2.74 16.09; N127 7.53 4.71 16.91; H128 8.40 3.52 16.58; H129 8.06 5.37 17.48; H130 6.74 4.39 17.47", "the path's end": "O88 7.16 5.22 12.84; Ti100 7.20 5.17 15.10; Ti103 10.37 3.52 14.90; Ti108 7.81 1.64 14.89; O111 5.24 5.30 14.99; O112 7.66 7.08 14.97; O115 9.14 5.11 14.88; O120 6.67 3.29 14.87; O121 9.01 2.68 16.12; N127 7.39 4.95 17.00; H128 8.53 3.34 16.67; H129 8.02 5.55 17.53; H130 6.61 4.69 17.59"}, "run_times": ["search for the step's paths with the learned potential PET-MAD and D3(BJ) (130 atoms): 1,334 s on 16 vCPUs (AMD EPYC).", "first guesses at the step's saddles with the learned potential PET-MAD and D3(BJ) (130 atoms): 318 s on 16 vCPUs (AMD EPYC).", "searches for saddles and their ends with a learned potential, and not DFT, 3 runs (130 atoms): 1 to 45 s each on one shared H100.", "turning groups about their bonds, with no energies: 2 s on 4 vCPUs (Intel Xeon).", "relaxations with a learned potential, and not DFT, 2 runs (130 atoms): 18 to 22 s each on one shared H100.", "checks of the proposed structures with the learned potential PET-MAD and D3(BJ), 2 runs (130 atoms): 25 to 282 s each on 8 vCPUs (AMD EPYC).", "r²SCAN+rVV10 relaxation in our DFT code, with the learned potential PET-MAD choosing the steps, 5 runs (126 to 130 atoms): 80 to 440 s each on 16 vCPUs (AMD EPYC, Intel Xeon).", "r²SCAN+rVV10 single point in our DFT code, with a search for lower electronic states, 8 runs (126 to 130 atoms): 338 to 610 s each on 16 vCPUs (AMD EPYC 9755, Intel Xeon, Intel Xeon 6975P-C).", "r²SCAN+rVV10 relaxation of a molecule in our DFT code, with the learned potential PET-MAD choosing the steps (4 atoms): 14 s on 8 vCPUs (AMD EPYC).", "r²SCAN+rVV10 single point of a molecule in our DFT code, with a search for lower electronic states (4 atoms): 18 s on 8 vCPUs (AMD EPYC).", "r²SCAN+rVV10 search for saddles and their ends in our DFT code, with the learned potential PET-MAD choosing the steps (130 atoms): 882 s on 16 vCPUs (Intel Xeon).", "search for the lowest product with the learned potential PET-MAD and D3(BJ) (130 atoms): 461 s on 16 vCPUs (AMD EPYC).", "rev-vdW-DF2 single point of a molecule in our DFT code, with a search for lower electronic states (4 atoms): 10 s on 8 vCPUs (AMD EPYC).", "RPBE single point of a molecule in our DFT code, with a search for lower electronic states (4 atoms): 6 s on 8 vCPUs (AMD EPYC).", "HSE06-D3(BJ) single point of a molecule in our DFT code, with a search for lower electronic states (4 atoms): 11 s on 8 vCPUs (AMD EPYC).", "ωB97M-V single point of a molecule in our DFT code, with a search for lower electronic states (4 atoms): 31 s on 8 vCPUs (AMD EPYC).", "rev-vdW-DF2 single point in our DFT code, with a search for lower electronic states (126 atoms): 138 s on 16 vCPUs (Intel Xeon).", "RPBE single point in our DFT code, with a search for lower electronic states (126 atoms): 111 s on 16 vCPUs (Intel Xeon).", "HSE06-D3(BJ) single point in our DFT code, with a search for lower electronic states (126 atoms): 31 s on one H100.", "ωB97M-V single point in our DFT code, with a search for lower electronic states (126 atoms): 69 s on one H100.", "rev-vdW-DF2 single points on 3 structures in our DFT code, with a search for lower electronic states (130 atoms): 517 s on 16 vCPUs (Intel Xeon 6975P-C).", "RPBE single points on 3 structures in our DFT code, with a search for lower electronic states (130 atoms): 432 s on 16 vCPUs (AMD EPYC 9755).", "HSE06-D3(BJ) single points on 3 structures in our DFT code, with a search for lower electronic states (130 atoms): 91 s on one H100.", "ωB97M-V single points on 3 structures in our DFT code, with a search for lower electronic states (130 atoms): 245 s on one H100.", "r²SCAN+rVV10 force constants by finite differences in our DFT code, 4 runs (126 to 130 atoms): 1,076 to 2,211 s each on 16 vCPUs (AMD EPYC, AMD EPYC 9755, Intel Xeon 6975P-C).", "r²SCAN+rVV10 force constants by finite differences in our DFT code (4 atoms): 44 s on 8 vCPUs (AMD EPYC)."]}